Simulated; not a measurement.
{"formula": "Li2Ni5O10", "space_group": "C2/m", "property": "magnetic ground state among collinear orders", "method": {"name": "r²SCAN+U (U = 2.4 eV on Ni)", "program": "dft", "known_error": "On oxides and halides with a U in our tests, it told rightly whether a magnet has a net moment or is an antiferromagnet in 158 of 184, missed measured ordered moments by 0.3 μB on average, and gave an order to 10 of 11 that really have none. Its competing phases and elements may have used any of our builds. Put on one zero, their energies agreed within 0.13 meV per atom in nine of ten, but about one magnetic run in fifty ended in another state."}, "notes": ["The moments are spins alone, and a site's is that within a sphere whose radius is about 0.4 of its atom's shortest bond.", "A label such as Ni3 counts that element's sites, in the structure's order.", "In our tests on oxides, the gap in r²SCAN with a U missed measured ones by 0.5 eV on average, and was about as often too wide as too narrow."], "caution": "Some of these results are doubtful; see the notes after them.", "values": {"magnetic_order": "ferromagnetic", "kind_of_order_is_decided_in_this_method": false, "net_moment_μB_per_formula_unit": 2.0, "magnetisation_T": 0.14, "site_moments_μB": {"Ni3": 0.95, "O1": -0.06, "O2": 0.09, "O3": -0.04}, "list_of_orders": [{"order": "parallel spins", "energy_meV_per_magnetic_atom": 0}, {"order": "spins opposed in none of the Ni3–Ni3 pairs at 2.76 Å, all at 4.84 Å and none at 5.14 Å", "energy_meV_per_magnetic_atom": 0.1}, {"order": "spins opposed in none of the Ni3–Ni3 pairs at 2.76 Å, none at 4.84 Å and all at 5.14 Å", "energy_meV_per_magnetic_atom": 0.2}, {"order": "spins opposed in none of the Ni3–Ni3 pairs at 2.76 Å, all at 4.84 Å and all at 5.14 Å", "energy_meV_per_magnetic_atom": 0.3}, {"order": "spins opposed in all of the Ni3–Ni3 pairs at 2.76 Å, half at 4.84 Å and all at 5.14 Å", "energy_meV_per_magnetic_atom": 1.6}]}, "structure": {"cell": {"a": 4.94, "b": 13.832, "c": 5.14, "beta": 108.39}, "sites": [["Li", "4g", 0, 0.1136, 0], ["Ni", "2c", 0, 0, 0.5], ["Ni", "4h", 0, 0.1999, 0.5], ["Ni", "4h", 0, 0.4004, 0.5], ["O", "4i", 0.2588, 0, 0.3057], ["O", "8j", 0.2035, 0.1011, 0.7111], ["O", "8j", 0.2371, 0.3012, 0.6943]], "relaxed_in": "r²SCAN+U (U = 2.4 eV on Ni)", "starting_structure": "a calculated one from the Alexandria database"}, "ground_state": {"method": "r²SCAN+U", "program": "dft", "energy_above_hull_meV_per_atom": 53}, "notes_on_the_results": {"notes": ["By their coarse meshes of k-points, the list's energies can be several meV off.", "Learned potentials relaxed some other structures of this formula and put them higher, and DFT didn't calculate them, so one may still be lower.", "The magnetic order is undecided, since the lowest states are too close to rank with confidence. One of them has opposed spins and no net moment, and the values are for another.", "This is the lowest state found from 13 collinear starts. The list's distances and energies, per magnetic atom, are from rougher runs with fewer k-points, on the structure relaxed from parallel spins. With the full k-points, and relaxed only where that promised a gain, the best other state lies 0.1 meV per magnetic atom higher. In the rougher runs, an opposed order at +3.9 meV per magnetic atom has a gap in r²SCAN+U that is 0.35 eV wider than parallel spins'. The list leaves out further states, from +2.0 up. The atoms that count as magnetic here are 2/5 of the Ni.", "The electrons with a U may settle in several states, and this is the lowest that a search found in this cell."]}}